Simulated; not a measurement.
{"formula": "Na2CuF4", "space_group": "P2_1/c", "property": "surface energy and band edges", "of": {"face": "(1 0 -2)", "termination": "Na, with F at 0.17 Å beneath it as cut"}, "method": {"name": "r²SCAN on a slab, with HSE06 for the band edges that are marked so", "program": "dft", "known_error": "Magnets with a gap are untested, and on ten faces of other crystals ionisation energies were on average 0.8 eV too low in r²SCAN and 0.4 eV off in HSE06, and up to 1.7 and 1.1 too low."}, "notes": ["The slab was started in the crystal's magnetic order, and no other was tried at the face.", "The moments are sizes, for each element's outermost atoms, however deep those lie. Each is within a sphere whose radius is about 0.4 of its atom's shortest bond, so a change in that bond at the face changes the value by that alone.", "The cut breaks 15.5 Na–F (2.29 to 2.36 Å) and 5.2 Cu–F (2.39 Å) bonds per nm², for the two new faces together.", "The slab's atoms weren't shaken in DFT, so any distortion that orders the orbitals at the face may have been missed. In our tests with a U on six faces whose ions have a choice of orbitals, shaking lowered two surface energies, by 12 and 23%.", "The slab is bare and stoichiometric. A learned potential (PET-OMat) chose its cut and starting positions, from which r²SCAN relaxed it, with its middle held. A reconstruction may have been missed.", "The remaining notes are on the crystal's structure and ground state.", "r²SCAN can choose the wrong magnetic order, or give one to a crystal that really has none."], "caution": "The crystal's structure or ground state is in some doubt; see the notes after the results.", "structure": {"cell": {"a": 3.271, "b": 9.197, "c": 5.592, "beta": 92.47}, "sites": [["Na", "4e", 0.4847, 0.1825, 0.5828], ["Cu", "2a", 0, 0, 0], ["F", "4e", 0.0103, 0.6918, 0.6254], ["F", "4e", 0.4243, 0.0503, 0.2354]], "relaxed_in": "r²SCAN", "starting_structure": "a measured one from the Crystallography Open Database", "slab": {"atoms": 112, "thickness_A": 17.4, "surface_cell": {"a": 8.42, "b": 9.2, "gamma": 90.0}}}, "values": {"surface_energy_J_per_m2": 0.31, "ionisation_energy_eV": 5.28, "electron_affinity_eV": 3.57, "ionisation_energy_hse06_eV": 7.09, "electron_affinity_hse06_eV": 2.13, "gap_at_face_eV": 1.72, "tensile_surface_stress_averaged_over_directions_N_per_m": 0.4, "outer_atoms_move_out_from_slab_middle_A": {"Na": -0.12}, "moment_within_spheres_of_topmost_atoms_μB": {"Cu": 0.75}, "their_moment_within_spheres_in_the_crystal_μB": {"Cu": 0.77}}, "ground_state": {"method": "r²SCAN", "program": "dft", "energy_above_hull_meV_per_atom": 0, "magnetic_order": "ferromagnetic", "kind_of_order_is_decided_in_this_method": false}, "notes_on_the_results": {"notes": ["The remaining notes are on the crystal's structure and ground state.", "Learned potentials relaxed some other structures of this formula and put them higher, and DFT didn't calculate them, so one may still be lower.", "The magnetic order is undecided, since the lowest states are too close to rank with confidence.", "The gap depends on the order: in r²SCAN and on the same k-points, another state, with opposed spins and no net moment, has a gap that is 0.11 eV wider.", "Without a U, the gap in r²SCAN of a compound with moments on an open d shell can be several times too narrow."]}, "run_times": {"this_property": ["The learned potential PET-OMat, first guess at the structure, which DFT may not use (14 atoms): 16 s on 4 vCPUs (AMD EPYC).", "The learned potential PET-OMat, screening and relaxations of candidate slabs, 3 runs (at most 96 atoms): from 42 s (1 face) to 3.8 min (14 faces) on 16 vCPUs (AMD EPYC), summing to 5.2 min.", "r²SCAN relaxation in a fixed cell, 6 runs (spin-polarised, cell with vacuum): from 22 s (28 atoms, 15 k-points, 4 steps) to 70 s (112 atoms, 4 k-points, 4 steps) on 16 vCPUs (AMD EPYC), summing to 4.2 min.", "r²SCAN single point, 8 runs (spin-polarised, cell with vacuum): from 17 s (70 atoms, 4 k-points) to 89 s (84 atoms, 12 k-points) on 16 vCPUs (AMD EPYC), summing to 5.5 min.", "r²SCAN single point, 4 runs (spin-polarised): from 14 s (14 atoms, 108 k-points) to 37 s (28 atoms, 12 k-points, cell with vacuum) on 4 vCPUs (AMD EPYC), summing to 89 s.", "r²SCAN single point with band energies, 3 runs (spin-polarised, cell with vacuum): from 1.8 min (42 atoms, 28 k-points, bands at 53 k-points) to 2.5 min (112 atoms, 9 k-points, bands at 14 k-points) on 16 vCPUs (AMD EPYC), summing to 6.8 min.", "r²SCAN single point with band energies (14 atoms, 48 k-points, bands at 1 k-point, spin-polarised): 16 s on 4 vCPUs (AMD EPYC).", "HSE06 single point with band energies (14 atoms, 48 k-points, bands at 3 k-points, spin-polarised): 28 s on 16 vCPUs (AMD EPYC).", "HSE06 single point, 3 runs (spin-polarised, cell with vacuum): from 64 s (56 atoms, 4 k-points) to 2.6 min (70 atoms, 4 k-points) on 16 vCPUs (AMD EPYC), summing to 5.1 min.", "Together these used 7.4 vCPU-hours.", "These runs were for 3 cuts of its faces together."]}}